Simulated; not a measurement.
{"what": "the Si 2p and O 1s XPS lines at a defect", "defect": "a dangling bond on Si, backed by three Si (a centre of the Pb family)", "place": "1.1 Å into the Si from interface 1, Si(001) under SiO₂", "stack": "SiO₂ on Si(001) (model 2)", "series": ["XPS lines: the dangling bonds of one stack, in a stack of SiO₂ on Si(001) (model 2)"], "model": "The clean cell has 257 atoms and is 12.2 × 12.2 Å in the plane. It repeats 18 Å of Si and 12 Å of amorphous SiO₂, with no vacuum. In the plane the Si has r²SCAN's lattice constant (a = 5.444 Å). The film is one small, fully bonded network of about 2.2 g/cm³, which stands in for the glass. The channel's atoms with one, two and three bonds to O number 5, 4 and 3 at interface 1, and 3, 4 and 5 at interface 2. The cell is one of 48 networks that were annealed by switching bonds under a model of springs, with six H atoms on chosen sorts of site. The learned potential PET-MAD relaxed the lowest, and r²SCAN chose among eight for a low energy, a clean gap, a small field in the channel and a usual density. The cell was aged until 47 anneals and pushes with PET-MAD proposed nothing that r²SCAN put 0.01 eV lower. r²SCAN then relaxed its atoms and its period. A real interface has many local structures, and this is only one.", "method": "XPS binding energies by ΔSCF in VASP 6.6.1, with plane waves to 420 eV and PAW potentials, in the screened hybrid HSE06, the meta-GGA r²SCAN and the GGA PBEsol, each self-consistent. A binding energy is the total energy with one core electron taken from one atom, less the ground state's, with the atoms held. The valence electrons relax about the hole. The hole is spherical and has no spin, and the other core electrons are frozen, so there are no multiplets, spin–orbit splittings, satellites or widths. The structures were relaxed beforehand in our DFT code's HSE06. The runs have the one k-point (¼, ¼, ¼). The electron leaves the cell, and the hole's periodic images are removed by this study's own solution of Komsa and Pasquarello's model, with the layers' calculated optical permittivities. That leaves a lone hole at its nearest interface, with the thick layer on each side going on for ever, and with any layer of under 8.5 Å between them as it is. No layer has free carriers. The defect has the lowest form that a search found near its site, from starts that were built by rule or proposed by learned potentials. It's named as it was built, and its bonds show what it became. Only a few of the added and near atoms have a hole. Most near ones were picked for a bond to an added atom or for the largest change of their potential in our DFT code, so they aren't typical. Each charge has the spin that a search for lower electronic states found in our DFT code, and keeps it with the hole. Of the charges that stayed at the defect, those given are up to three that HSE06 has lowest as the Fermi level crosses the gap of Si, with the one at its top, and the neutral one of a bare O vacancy. None under −4 was tried, and those over +4 only for some impurities and added protons. The defect's own images are removed by that model too, with static permittivities, and its cell is lined up with the clean stack at the far atoms. The PAW files are H, O and Si_GW. VASP's warning from BRMIX comes once, as a charged cell's run starts from neutral atoms' densities, and is harmless there. Where mixing didn't settle, a run went on by direct minimisation, and any error from FEXCP is that first try's.", "known_errors": "Against measurements, this study's HSE06 values (r²SCAN's at metals) were off on average by 0.32 eV (28.4%) in 55 shifts of atoms at interfaces or defects (with the right sign in 50 of the 51 of 0.3 eV or more), 0.33 eV (12.1%) in 16 shifts between layers (with the right sign in 16 of the 16 of 0.3 eV or more) and 0.42 eV (42% of a typical shift of 1 eV) in 38 lines counted from another element's or from a metal's Fermi level. Our marks are 25% with nine right signs in ten for each of the first two groups, and 0.5 eV for the third. By those, the first misses. Without GeO₂'s values, whose miss led us to change Ge's PAW file, the first group was 0.29 eV (26.6%) off, and the first misses. 49 more measured values have no calculated one. A measured peak's assignment to a bonding is itself often inferred, and some were measured on another shell, as Ga's and Ge's 3d. Of the shifts in the first two groups, Si's 36 were 0.20 eV (10.8%) off; O's 12 were 0.50 eV (32.1%) off. As a test of the frozen core, HSE06's shifts between gas molecules were set against all-electron ΔSCF in PySCF: Si 2p was, on average over 5 shifts, 0.26 eV (12%) too large; O 1s was, on average over 15 shifts, 0.02 eV (1%) off. In r²SCAN, a cell of twice the area moved six shifts in three clean stacks by up to 0.04 eV (4% of a shift of 1 eV), and a 4 × 4 mesh of k-points by up to 0.01. A shift between two layers includes this model's interface dipole. Its error can only be judged from the band offsets, which have the functional's own error too. In our DFT code's HSE06 its barrier for holes from Si into amorphous SiO₂, as a mean over its interfaces, is 0.73 eV (16%) under the median of 4 laboratories' measurements. Over this study's defects the size checks average 0.02, 0.03 and 0.07 eV at charges 0, ±1 and ±2 (about 9, 3 and 6% of the initial-state changes), though far-reaching forms have none. At ±3 and ±4, where few have one, the correction for the defect's images averages 0.4 eV (25%). No higher charge has one, so those are the least sure. ", "notes": ["An unpaired electron splits the lines of the atoms that it lies on, and the values are of the mean.", "No value is given where it wasn't run, as r²SCAN's hole had drawn electrons into an empty level. That is so in HSE06 for Si123 in charge 0.", "No value is given where the hole pulls an empty level under the filled ones, and draws electrons into it, which sudden photoemission need not do. That is so in r²SCAN and PBEsol for Si123 in charge 0."], "conventions": "A shift is positive where the binding energy is higher, and counts from a layer's mean line in the clean stack: Si 2p from that of the Si and O 1s from that of the amorphous SiO₂. A mean line is that of the layer's regular inner atoms, with their mean initial state and the mean screening of up to three of them. A shift's initial-state part is that of the core's Kohn–Sham level in the ground state, and its final-state part is the rest, which comes from how the hole is screened. Each binding energy is calculated as a difference from the same line in a gas, and put on an absolute scale by the measured Si 2p at 107.3 eV in SiH₄ (as given in Ozaki, arXiv:1607.05544, 2016) and O 1s at 539.9 eV in H₂O (as given in Huang, J. Chem. Theory Comput., 20, 7990, 2024). A shift uses no measured value. The valence edge of Si is its bulk's, at the layer's middle in the clean stack, in each functional's own bands, and a crystal's includes spin–orbit coupling. Its distance from this cell's last filled level is our DFT code's, with r²SCAN's for PBEsol. A measurement from the Fermi level is higher by that level's height over the edge. An IAO charge is an atom's charge in our DFT code's intrinsic atomic orbitals, in HSE06, without the hole. Atoms keep their numbers in the clean stack. A depth counts from the plane that divides two layers, which an interface's own atoms can lie on either side of. Both interfaces are Si(001) under SiO₂. Added atoms follow the last. A change is an atom's binding energy with the defect, less its own in the clean stack. Places in Å count from the defect's centre, with z across the layers. A size check is what a cell of twice the area, relaxed again, would add to a line's initial-state part, going by the potential at that atom in our DFT code's HSE06. The values don't include it.", "mean_lines_of_the_clean_stack": [{"line": "Si 2p", "layer": "Si", "inner_atoms": 90, "of_which_a_hole_counts_in_the_mean": 1, "shift_eV": "the zero", "Si 2p binding energy from the valence edge of Si, eV": {"HSE06": 99.14, "r²SCAN": 99.29, "PBEsol": 99.61}, "standard_deviation_of_their_initial_state_shifts_in_PBEsol_eV": 0.09, "slope_of_the_layer's_initial_state_shifts_along_z_in_PBEsol_eV_per_nm": -0.01, "part of the line that is screening by the other layers, in the continuum model, eV": 0.02}, {"line": "Si 2p", "layer": "amorphous SiO₂", "inner_atoms": 15, "of_which_a_hole_counts_in_the_mean": 3, "shift_eV": {"HSE06": 4.08, "r²SCAN": 4.19, "PBEsol": 3.8}, "Si 2p binding energy from the valence edge of Si, eV": {"HSE06": 103.22, "r²SCAN": 103.48, "PBEsol": 103.42}, "standard_deviation_of_their_initial_state_shifts_in_PBEsol_eV": 0.16, "slope_of_the_layer's_initial_state_shifts_along_z_in_PBEsol_eV_per_nm": 0.08, "part of the line that is screening by the other layers, in the continuum model, eV": -0.25}, {"line": "O 1s", "layer": "amorphous SiO₂", "inner_atoms": 32, "of_which_a_hole_counts_in_the_mean": 3, "shift_eV": "the zero", "O 1s binding energy from the valence edge of Si, eV": {"HSE06": 532.24, "r²SCAN": 532.57, "PBEsol": 532.74}, "standard_deviation_of_their_initial_state_shifts_in_PBEsol_eV": 0.11, "slope_of_the_layer's_initial_state_shifts_along_z_in_PBEsol_eV_per_nm": 0.08, "part of the line that is screening by the other layers, in the continuum model, eV": -0.23}], "the_same_atoms_in_the_clean_stack": [{"atom": "Si123", "place": "1.1 Å into the Si from interface 1", "bonds_angstrom": {"H132": 1.483, "Si113": 2.356, "Si112": 2.377, "Si131": 2.415}, "iao_charge": 0.01, "Si 2p shift, eV": {"HSE06": 0.1, "r²SCAN": 0.11, "PBEsol": 0.05}, "parts_of_PBEsol's_shift_eV": {"initial_state": -0.21, "final_state": 0.26}}, {"atom": "O221", "place": "0.6 Å into the amorphous SiO₂ from interface 1", "bonds_angstrom": {"Si122": 1.623, "Si131": 1.636}, "bond_angles_degrees": [149], "iao_charge": -0.9, "O 1s shift, eV": {"HSE06": -1.05, "r²SCAN": -1.04, "PBEsol": -1.04}, "parts_of_PBEsol's_shift_eV": {"initial_state": 0.04, "final_state": -1.08}}], "with_the_defect": [{"charge": "0", "net_spin_moment_mu_B": 1, "hirshfeld_spins_in_dft's_HSE06": {"Si123": 0.57}, "Fermi levels at which our DFT code's HSE06 has it lowest of the charges that stayed at the defect, in eV over the valence edge of Si where that layer comes nearest, in a gap of 1.13 eV": [0.0, 0.99], "place": "1.1 Å into the Si from interface 1", "atoms_with_a_hole": [{"atom": "Si123", "which": "0.0 Å from the defect's centre", "place": "1.1 Å into the Si from interface 1", "bonds_angstrom": {"Si113": 2.343, "Si112": 2.364, "Si131": 2.388}, "bond_angles_degrees": [107, 110, 119], "iao_charge": -0.1, "size_check_eV": 0.0}, {"atom": "O221", "which": "3.3 Å from the defect's centre", "place": "0.6 Å into the amorphous SiO₂ from interface 1", "bonds_angstrom": {"Si122": 1.623, "Si131": 1.633}, "bond_angles_degrees": [149], "iao_charge": -0.9, "O 1s shift, eV": {"HSE06": -1.05, "r²SCAN": -1.05, "PBEsol": -1.06}, "parts_of_PBEsol's_shift_eV": {"initial_state": 0.06, "final_state": -1.12}, "change_eV": {"HSE06": 0.0, "r²SCAN": -0.01, "PBEsol": -0.02}, "parts_of_PBEsol's_change_eV": {"initial_state": 0.01, "final_state": -0.03}, "size_check_eV": 0.0}], "near_atoms_angstrom": {"Si123": [0.0, 0.0, 0.0], "Si113": [1.9, 0.27, -1.34], "Si112": [-1.78, -0.86, -1.29], "Si131": [-0.3, 2.05, 1.19], "O221": [1.14, 2.63, 1.7], "O191": [-1.27, 1.99, 2.48], "O190": [-1.89, -1.5, 2.53], "O219": [0.55, -0.99, 3.43], "Si128": [-1.15, 3.5, -0.38], "Si104": [1.32, 2.03, -2.81], "Si110": [-2.34, 0.79, -2.86], "Si147": [-3.84, -0.74, -0.08], "Si155": [3.8, 0.98, -0.13], "Si103": [2.5, -1.68, -2.56], "Si101": [-1.16, -2.83, -2.55], "O220": [2.77, -1.8, 2.29], "Si7": [-1.01, -1.07, 3.83]}, "PBEsol's initial-state changes of the near atoms' lines, with no hole, eV": {"Si123 2p": 0.22, "Si113 2p": 0.06, "Si112 2p": 0.06, "Si131 2p": 0.01, "O221 1s": 0.01, "O191 1s": 0.0, "O190 1s": -0.01, "O219 1s": -0.01, "Si128 2p": 0.01, "Si104 2p": 0.04, "Si110 2p": 0.03, "Si147 2p": 0.0, "Si155 2p": 0.0, "Si103 2p": 0.0, "Si101 2p": 0.0, "O220 1s": -0.01, "Si7 2p": -0.01}}, {"charge": "−1", "net_spin_moment_mu_B": 0, "Fermi levels at which our DFT code's HSE06 has it lowest of the charges that stayed at the defect, in eV over the valence edge of Si where that layer comes nearest, in a gap of 1.13 eV": [0.99, 1.13], "place": "0.9 Å into the Si from interface 1", "atoms_with_a_hole": [{"atom": "Si123", "which": "0.0 Å from the defect's centre", "place": "0.9 Å into the Si from interface 1", "bonds_angstrom": {"Si113": 2.35, "Si112": 2.372, "Si131": 2.392}, "bond_angles_degrees": [98, 102, 109], "iao_charge": -0.37, "Si 2p shift, eV": {"HSE06": -1.52, "r²SCAN": -1.48, "PBEsol": -1.29}, "parts_of_PBEsol's_shift_eV": {"initial_state": -1.23, "final_state": -0.06}, "change_eV": {"HSE06": -1.62, "r²SCAN": -1.59, "PBEsol": -1.35}, "parts_of_PBEsol's_change_eV": {"initial_state": -1.01, "final_state": -0.34}, "size_check_eV": 0.0}, {"atom": "O221", "which": "3.4 Å from the defect's centre", "place": "0.6 Å into the amorphous SiO₂ from interface 1", "bonds_angstrom": {"Si122": 1.615, "Si131": 1.653}, "bond_angles_degrees": [149], "iao_charge": -0.9, "O 1s shift, eV": {"HSE06": -1.7, "r²SCAN": -1.67, "PBEsol": -1.6}, "parts_of_PBEsol's_shift_eV": {"initial_state": -0.48, "final_state": -1.12}, "change_eV": {"HSE06": -0.66, "r²SCAN": -0.63, "PBEsol": -0.56}, "parts_of_PBEsol's_change_eV": {"initial_state": -0.53, "final_state": -0.03}, "size_check_eV": 0.01}], "near_atoms_angstrom": {"Si123": [0.0, 0.0, 0.0], "Si113": [1.71, 0.55, -1.51], "Si112": [-1.79, -0.53, -1.47], "Si131": [-0.37, 2.18, 0.91], "O190": [-1.98, -1.27, 2.35], "O221": [1.05, 2.84, 1.44], "O219": [0.48, -0.74, 3.3], "O191": [-1.35, 2.21, 2.23], "O220": [2.69, -1.58, 2.11], "Si7": [-1.1, -0.81, 3.64], "Si155": [3.67, 1.23, -0.36], "Si103": [2.39, -1.38, -2.75], "Si147": [-3.89, -0.47, -0.31], "Si101": [-1.26, -2.53, -2.74], "Si128": [-1.24, 3.71, -0.58], "Si104": [1.24, 2.28, -3.03], "Si110": [-2.44, 1.03, -3.08]}, "PBEsol's initial-state changes of the near atoms' lines, with no hole, eV": {"Si123 2p": -1.01, "Si113 2p": -0.48, "Si112 2p": -0.48, "Si131 2p": -0.61, "O190 1s": -0.37, "O221 1s": -0.53, "O219 1s": -0.37, "O191 1s": -0.54, "O220 1s": -0.33, "Si7 2p": -0.34, "Si155 2p": -0.37, "Si103 2p": -0.34, "Si147 2p": -0.34, "Si101 2p": -0.36, "Si128 2p": -0.45, "Si104 2p": -0.42, "Si110 2p": -0.41}}], "agreement_of_the_functionals_on_the_changes": {"margin": 0.1, "all methods": {"on_each_atom's_sign": {"agree": 2, "disagree": 0, "too_close_to_tell": 1}, "on_each_pair's_order": {"agree": 3, "disagree": 0}}, "r²SCAN against HSE06": {"on_each_atom's_sign": {"agree": 2, "disagree": 0, "too_close_to_tell": 1}, "on_each_pair's_order": {"agree": 3, "disagree": 0}, "mean_difference": 0.0167, "mean_absolute_difference_as_percent_of_the_mean_size": 3.1, "mean_absolute_difference_in_changes_between_atoms_as_percent_of_their_mean_size": 2.5}, "PBEsol against HSE06": {"on_each_atom's_sign": {"agree": 2, "disagree": 0, "too_close_to_tell": 1}, "on_each_pair's_order": {"agree": 3, "disagree": 0}, "mean_difference": 0.117, "mean_absolute_difference_as_percent_of_the_mean_size": 17.1, "mean_absolute_difference_in_changes_between_atoms_as_percent_of_their_mean_size": 17.9}}, "median minutes for one hole on 32 CPUs, with each functional starting from the last one's orbitals": {"PBEsol": 4.0, "r²SCAN": 4.5, "HSE06": 18.7}, "run_times": ["single points of the ground state in VASP, in PBEsol, then r²SCAN, then HSE06, 3 runs (256 to 257 atoms): 2,164 to 4,280 s each on 32 vCPUs (AMD EPYC, Intel Xeon).", "single points with a core hole in VASP, in PBEsol, then r²SCAN, then HSE06, 12 runs (256 to 257 atoms): 1,223 to 3,224 s each on 32 vCPUs (AMD EPYC, Intel Xeon).", "single points with a core hole in VASP, in PBEsol, then r²SCAN (256 atoms): 1,547 s on 32 vCPUs (Intel Xeon)."]}